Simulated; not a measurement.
{"formula": "Cs2TiSnO4", "space_group": "Pmmn", "property": "spin–orbit splittings at the band edges", "method": {"name": "r²SCAN with spin–orbit coupling", "program": "dft", "known_error": "In our tests on 11 semiconductors with no atom heavier than tellurium, r²SCAN's split-off energies were typically 5% under the measured ones (in Carrier and Wei, arXiv:cond-mat/0403409), while its gaps are usually too narrow, and its spin splittings have had only one test against measurement (Sakano et al., arXiv:1205.3005)."}, "notes": ["The bands, and so the gap, were made self-consistent with spin–orbit coupling, with no atom moved.", "The crystal has an inversion, which with time reversal keeps every level twofold, so no band's spins are split.", "Coordinates of k are in the reciprocal axes of the conventional cell.", "The remaining notes are on the crystal's structure and ground state.", "In a wide-gap oxide of Ti, V, Nb, Ta, Mo or W, the gap in r²SCAN is typically 0 to 15% below the measured edge of absorption, by our tests."], "structure": {"origin_choice": 2, "cell": {"a": 6.148, "b": 8, "c": 6.963}, "sites": [["Cs", "4e", 0.25, 0.512, 0.2079], ["Ti", "2a", 0.25, 0.25, 0.6227], ["Sn", "2b", 0.25, 0.75, 0.7224], ["O", "4e", 0.25, 0.0621, 0.7616], ["O", "4f", 0.5021, 0.25, 0.4731]], "relaxed_in": "r²SCAN", "starting_structure": "a calculated one from the Alexandria database"}, "values": {"r²SCAN_gap_without_the_coupling_eV": 3.17, "r²SCAN_gap_with_the_coupling_eV": 3.16, "valence_top_at": "near k = (0.33, 0, 0.5)", "conduction_bottom_at": "near k = (0.29, 0, 0)", "valence_spin_splitting_meV": 0, "valence_spin_splitting_coefficient_α_eV_Å": 0, "conduction_spin_splitting_meV": 0, "conduction_spin_splitting_coefficient_α_eV_Å": 0}, "ground_state": {"method": "r²SCAN", "program": "dft", "energy_above_hull_meV_per_atom": 59, "magnetic_order": "none"}, "notes_on_the_results": {"notes": ["Without the coupling, neither edge is a threefold level that lies clear of the other bands, so no split-off energy is given."]}, "run_times": {"this_property": ["r²SCAN+SOC single point with band energies (16 atoms, 36 k-points, with a search for the band edges over many further k-points): 16 s on 16 vCPUs (Intel Xeon)."]}}